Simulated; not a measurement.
{"formula": "Sc12Co6Pt", "space_group": "Im-3", "property": "relaxed structure and formation energy", "method": {"name": "r²SCAN", "program": "dft", "known_error": "On magnetic metals in our tests, it missed measured formation enthalpies by 0.08 eV per atom and volumes by 2% on average. Its competing phases and elements may have used any of our builds. Put on one zero, their energies agreed within 0.13 meV per atom in nine of ten, but about one magnetic run in fifty ended in another state."}, "notes": ["A learned potential took the relaxation's first steps, and DFT finished it. No distortion of lower symmetry was looked for, except any that an order of spins or orbitals brings, so the crystal may be unstable against one.", "The values with spin–orbit coupling rest on a further run, with no atom moved and the spins started along c. All the others leave it out.", "The hull is built from a list of measured and predicted phases of these elements, in the same method. Most of those were relaxed by a learned potential and then loosely by DFT, which in a few left the potential's cell as it was.", "In our tests the cohesive energies of 22 transition metals missed by 0.4 eV per atom on average, and a compound carries its elements' errors in proportion.", "The states at the Fermi level are averaged over about 0.1 eV.", "The formation energy is relative to hcp Sc (ferromagnetic in r²SCAN, unlike the real metal; the moments lower that metal by about 40 meV per Sc atom), ferromagnetic fcc Co (lower in r²SCAN than its usual form) and fcc Pt.", "Our list of phases has no other structure of this formula, so none was compared.", "r²SCAN puts the magnetic metals Cr, Fe and Co too low in energy beside many of their compounds, so one that has been made can seem unstable, most of all where that element is among its competing phases. In our tests, the formation energies of CoSb, Co₂P, Zr₂Co, HfCo₂, FeGe, FeSi and Cr₃Si lay about 0.1 to 0.2 eV per atom above measured ones, but those of Pt's alloys with Cr or Fe (CrPt₃, FePt, FePt₃ and Fe₃Pt) lay about as far below.", "r²SCAN can give a metal moments that are too large, or that the real one lacks, and can choose the wrong order."], "structure": {"cell": {"a": 8.885}, "sites": [["Sc", "24g", 0, 0.1918, 0.2917], ["Co", "12e", 0.1208, 0, 0.5], ["Pt", "2a", 0, 0, 0]], "relaxed_in": "r²SCAN", "before_relaxation": {"source": "a calculated one from the Alexandria database", "space_group": "Im-3", "cell": {"a": 8.876}, "sites": [["Sc", "24g", 0, 0.1953, 0.2916], ["Co", "12e", 0.1213, 0, 0.5], ["Pt", "2a", 0, 0, 0]]}}, "values": {"formation_energy_eV_per_atom": -0.258, "energy_above_hull_meV_per_atom": 94, "cohesive_energy_eV_per_atom": 4.59, "band_gap_eV": 0.0, "states_at_fermi_level_per_eV_per_atom": 0.8, "unenhanced_sommerfeld_coefficient_mJ_per_K2_per_mol_of_atoms": 1.89, "density_g_per_cm3": 5.15, "volume_Å3_per_atom": 18.46, "magnetic_order": "ferrimagnetic", "kind_of_order_is_decided_in_this_method": true, "net_moment_μB_per_formula_unit": 0.32, "formation_energy_with_spin_orbit_eV_per_atom": -0.258, "band_gap_with_spin_orbit_eV": 0.0, "states_at_fermi_level_with_spin_orbit_per_eV_per_atom": 0.86, "dimensions_of_bonding": 3, "is_polar": false, "nearest_neighbours_Å": {"Co–Co": 2.15, "Sc–Co": 2.49, "Sc–Pt": 3.1}, "neighbours": {"Sc": "4 Co (1 at 2.49, 2 at 2.74 and 1 at 3.13 Å), 1 Pt at 3.10 Å and 9 Sc (4 at 3.23, 4 at 3.31 and 1 at 3.41 Å)", "Co": "1 Co at 2.15 Å and 8 Sc (2 at 2.49, 4 at 2.74 and 2 at 3.13 Å)", "Pt": "12 Sc at 3.10 Å [icosahedron]"}, "lowest_mixture_of_other_formulas": [{"formula": "ScCo", "space_group": "Pm-3m", "share_of_atoms": 0.632, "formation_energy_eV_per_atom": -0.295, "structure_is_from": "the Materials Project"}, {"formula": "Sc", "share_of_atoms": 0.21}, {"formula": "Sc2Pt", "space_group": "Pnma", "share_of_atoms": 0.158, "formation_energy_eV_per_atom": -1.047, "structure_is_from": "the Materials Project"}], "energy_above_that_mixture_meV_per_atom": 94}, "run_times": {"relaxation_and_ground_state": ["The learned potential PET-OMat, first guess at the structure, which DFT may not use (19 atoms): 6 s on 4 vCPUs (AMD EPYC).", "r²SCAN single point, 5 runs (19 atoms): from 14 s (5×5×5 k-mesh, light settings) to 43 s (108 k-points, spin-polarised, light settings) on 4 vCPUs (Intel Xeon), summing to 2.4 min.", "r²SCAN single point, 5 runs (spin-polarised): from 22 s (38 atoms, 54 k-points, light settings) to 4.0 min (38 atoms, 128 k-points) on 16 vCPUs, summing to 6.7 min.", "r²SCAN relaxation, 3 runs: from 18 s (19 atoms, 5×5×5 k-mesh, 6 steps) to 6.5 min (38 atoms, 54 k-points, spin-polarised, 9 steps) on 16 vCPUs (Intel Xeon), summing to 7.4 min.", "r²SCAN single point, 2 runs (spin-polarised, light settings): 2.2 min (19 atoms, 5×5×5 k-mesh) and 3.2 min (38 atoms, 54 k-points) on 16 vCPUs.", "r²SCAN single point with band energies, 6 runs (19 atoms, 256 k-points, spin-polarised): from 27 s (bands at 28 k-points) to 91 s (bands at 59 k-points) on 16 vCPUs, summing to 5.5 min.", "r²SCAN single point with density of states (19 atoms, 4×4×4 k-mesh, 8×8×8 k-mesh for the density of states, spin-polarised): 18 s on 16 vCPUs (Intel Xeon).", "r²SCAN+SOC single point with density of states (19 atoms, 4×4×4 k-mesh, 8×8×8 k-mesh for the density of states): 5.6 min on 16 vCPUs (Intel Xeon).", "Together these used 8.4 vCPU-hours."]}}